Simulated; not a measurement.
{"formula": "Zn3BeS4", "space_group": "R3m", "property": "Raman spectrum", "method": {"name": "harmonic modes at Γ, from force constants, Born charges and Raman tensors by perturbation theory in r²SCAN, with Placzek's formula for a powder's areas at 532 nm and 300 K, off resonance", "program": "The DFT code, with our own scripts for the modes, their symmetries and their areas", "known_error": "In our tests on 40 insulators, half of 110 measured Raman lines were met within 1.4%, and nine in ten within 7%; the line of largest area was the one that is measured strongest in 8 of 10 crystals (whose spectra we took from memory), and no efficiency was set against a measured one."}, "notes": ["Strongest means of largest area. Widths aren't calculated, and a narrow line may stand taller.", "Only a few kinds of bond are examined in naming a mode's motion, so it may also stretch others.", "The remaining notes are on the crystal's structure and ground state.", "The gap in r²SCAN is typically 20 to 30% too narrow, by our tests."], "caution": "Some of these results are doubtful; see the notes after them.", "values": {"lines_allowed_by_symmetry": 14, "strongest_line_cm-1": 357, "strongest_line_percent_of_area": 35, "strongest_line_efficiency_1e-9_per_cm_per_sr": 58, "total_efficiency_1e-9_per_cm_per_sr": 170, "lines": [{"frequency_cm-1": 61, "symmetry": "E", "area_percent_of_strongest": 11, "kinetic_energy_and_motion": "Zn 70%, S 29%"}, {"frequency_cm-1": 64, "symmetry": "E", "area_percent_of_strongest": "<1", "kinetic_energy_and_motion": "Zn 70%, S 29%"}, {"frequency_cm-1": 114, "symmetry": "E", "area_percent_of_strongest": 70, "kinetic_energy_and_motion": "S 67%, Zn 18%, Be 15%"}, {"frequency_cm-1": 150, "symmetry": "A1", "area_percent_of_strongest": 24, "kinetic_energy_and_motion": "Zn 80%, S 20%"}, {"frequency_cm-1": 170, "symmetry": "A1", "area_percent_of_strongest": "<1", "kinetic_energy_and_motion": "Zn 71%, S 26%"}, {"frequency_cm-1": 251, "symmetry": "A1", "area_percent_of_strongest": 9, "kinetic_energy_and_motion": "S 48%, Zn 46%"}, {"frequency_cm-1": 291, "symmetry": "E", "area_percent_of_strongest": 15, "kinetic_energy_and_motion": "S 69%, Zn 31%"}, {"frequency_cm-1": 297, "symmetry": "E", "area_percent_of_strongest": 2, "kinetic_energy_and_motion": "S 73%, Zn 27%"}, {"frequency_cm-1": 306, "symmetry": "E", "area_percent_of_strongest": 7, "kinetic_energy_and_motion": "S 75%, Zn 25%"}, {"frequency_cm-1": 318, "symmetry": "A1", "area_percent_of_strongest": 3, "kinetic_energy_and_motion": "S 75%, Zn 22%"}, {"frequency_cm-1": 350, "symmetry": "A1", "area_percent_of_strongest": 12, "kinetic_energy_and_motion": "S 94%"}, {"frequency_cm-1": 357, "symmetry": "A1", "area_percent_of_strongest": 100, "kinetic_energy_and_motion": "S 83%, Zn 17%"}, {"frequency_cm-1": 392, "symmetry": "E", "area_percent_of_strongest": 31, "kinetic_energy_and_motion": "Be 79%, S 20%; stretches Be–S"}, {"frequency_cm-1": 594, "symmetry": "A1", "area_percent_of_strongest": 2, "kinetic_energy_and_motion": "Be 85%; stretches Be–S"}], "optical_modes_by_where_symmetry_allows_them": {"Raman and infrared": "7A1 + 7E"}, "mean_electronic_permittivity": 5.3}, "structure": {"cell": {"a": 3.722, "c": 36.596}, "sites": [["Zn", "3a", 0, 0, 0], ["Zn", "3a", 0, 0, 0.247], ["Zn", "3a", 0, 0, 0.494], ["Be", "3a", 0, 0, 0.7466], ["S", "3a", 0, 0, 0.1837], ["S", "3a", 0, 0, 0.4303], ["S", "3a", 0, 0, 0.6895], ["S", "3a", 0, 0, 0.9367]], "relaxed_in": "r²SCAN", "starting_structure": "a calculated one from the Materials Project"}, "ground_state": {"method": "r²SCAN", "program": "dft", "energy_above_hull_meV_per_atom": 37, "magnetic_order": "none"}, "notes_on_the_results": {"notes": ["The line at 114 cm⁻¹ is 70% as strong as the strongest, so the calculation's error could make them change places.", "In the vibration at 357 cm⁻¹, with the largest move of an atom taken as 0.1 Å, the first-order changes of length include +0.03 to +0.06 Å for Be–S (2.09 to 2.24 Å long, and changing most at 2.09) and −0.13 to +0.07 Å for Zn–S (2.31 to 2.33 Å long, and changing most at 2.33).", "For the three strongest lines, the sites with at least 15% of the kinetic energy are: S2 (48%) and S3 (25%) in the A1 line at 357 cm⁻¹; S2 (64%) and Be (15%) in the E line at 114 cm⁻¹; Be (79%) and S2 (19%) in the E line at 392 cm⁻¹. An element's sites are numbered in the structure's order.", "Polar modes are given at their transverse frequencies, with only the Raman area that is scattered within about 15 cm⁻¹ of those. Their longitudinal and oblique waves scatter at other frequencies, up to 621 cm⁻¹, and are left out of the lines, the total and the shares.", "A separate calculation of its harmonic spectrum, by frozen waves, found no imaginary mode at its own wavevectors."]}, "run_times": {"this_property": ["r²SCAN DFPT Γ-point phonons, permittivity and Born charges with their ground state (8 atoms, 100 k-points, further k-points of its own for the field's response): 33 s on 16 vCPUs (Intel Xeon).", "r²SCAN DFPT Raman tensors and χ⁽²⁾ with their ground state (8 atoms, 25 k-points, 675-point k-mesh for the density and further k-points of its own for the field's response): 84 s on 16 vCPUs (AMD EPYC).", "Together these used 31 vCPU-minutes."]}}